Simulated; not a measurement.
{"formula": "Tm3InN", "space_group": "Pm-3m", "property": "relaxed structure and formation energy", "method": {"name": "r²SCAN", "program": "our DFT code", "known_error": "On compounds of trivalent lanthanides with 4f in the core in our tests, it missed measured volumes by 1.5% and five formation enthalpies by 0.1 eV per atom on average. Its competing phases and elements may have used one too. Put on one zero, their energies agreed within 0.13 meV per atom in nine of ten, but about one magnetic run in fifty ended in another state."}, "notes": ["A learned potential took the relaxation's first steps, and DFT finished it. No distortion of lower symmetry was looked for, except any that an order of spins or orbitals brings, so the crystal may be unstable against one.", "The hull is built from a list of measured and predicted phases of these elements, in the same method. Most of those were relaxed by a learned potential and then loosely by DFT, which in a few left the potential's cell as it was.", "The states at the Fermi level are averaged over about 0.1 eV.", "Our list of phases has no other structure of this formula, so none was compared.", "Tm is calculated as trivalent, with its 4f electrons held in the core, so their moment and levels are left out. Its PAW file is pslibrary's, regenerated with an added f projector that was set by agreement with VASP."], "structure": {"cell": {"a": 4.701}, "sites": [["Tm", "3c", 0, 0.5, 0.5], ["In", "1a", 0, 0, 0], ["N", "1b", 0.5, 0.5, 0.5]], "relaxed_in": "r²SCAN", "before_relaxation": {"source": "a measured one from the Crystallography Open Database", "space_group": "Pm-3m", "cell": {"a": 4.708}, "sites": [["Tm", "3c", 0, 0.5, 0.5], ["In", "1a", 0, 0, 0], ["N", "1b", 0.5, 0.5, 0.5]]}}, "values": {"formation_energy_eV_per_atom": -1.206, "energy_above_hull_meV_per_atom": 0, "band_gap_eV": 0.0, "states_at_fermi_level_per_eV_per_atom": 0.37, "unenhanced_sommerfeld_coefficient_mJ_per_K2_per_mol_of_atoms": 0.87, "density_g_per_cm3": 10.16, "volume_Å3_per_atom": 20.77, "magnetic_order_without_4f_moments": "none", "dimensions_of_bonding": 3, "is_polar": false, "nearest_neighbours_Å": {"Tm–N": 2.35, "Tm–In": 3.32}, "neighbours": {"Tm": "2 N at 2.35 Å (180° apart), 8 Tm at 3.32 Å and 4 In at 3.32 Å", "In": "12 Tm at 3.32 Å [cuboctahedron]", "N": "6 Tm at 2.35 Å [NTm₆ octahedron]"}, "lowest_mixture_of_other_formulas": [{"formula": "Tm2In", "space_group": "P6_3/mmc", "share_of_atoms": 0.6, "formation_energy_eV_per_atom": -0.449, "structure_is_from": "the Materials Project"}, {"formula": "TmN", "space_group": "Fm-3m", "share_of_atoms": 0.4, "formation_energy_eV_per_atom": -2.124, "structure_is_from": "the Materials Project"}], "energy_above_that_mixture_meV_per_atom": -87}, "measured": ["Measured at an unlisted temperature: a = 4.708 Å (Kirchner et al., Solid State Sciences 5, 1247, 2003; COD 1533903). The relaxed volume is 0.5% smaller.", "Measured: volume 20.87 Å³/atom (diffraction)."], "notes_on_the_results": {"notes": ["The formation energy is relative to hcp Tm (with weak ferromagnetic 5d moments in r²SCAN; another order or stacking of that metal may lie slightly lower), tetragonal In and N₂ molecules.", "The relaxed crystal is itself among the listed phases, one from the Materials Project, and the Materials Project or the COD lists a sample in its space group.", "Formation energies here have false steps from one lanthanide to the next. The energy above the hull mostly cancels these steps. These calculations overstate the lanthanides' contraction. In our r²SCAN tests against measured cells, insulators' volumes were typically 2% too large with Pr or Nd and 1 to 2% too small with Dy to Tm, against 0.5% too large with Y, La or Lu.", "No lower state came from starting with parallel spins.", "In r²SCAN the crystal came out without moments, but a metal with much Tm can have a lower state with weak 5d moments, as the element has. Its formation energy, and any height above the hull, would then be slightly too high."]}, "run_times": {"relaxation_and_ground_state": ["Our DFT code, r²SCAN single point, 5 runs (5 atoms): from 5 s (500 k-points, light settings) to 8 s (500 k-points, spin-polarised, light settings) on 4 vCPUs (AMD EPYC), summing to 32 s.", "Our DFT code, r²SCAN relaxation (5 atoms, 500 k-points, 5 steps): 8 s on 4 vCPUs (AMD EPYC).", "Our DFT code, r²SCAN single point with band energies (5 atoms, 500 k-points, bands at 85 k-points): 11 s on 4 vCPUs (AMD EPYC).", "Together these used 3.4 vCPU-minutes."]}}